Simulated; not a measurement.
{"formula": "C13H20O7", "space_group": "P2_1", "property": "electric field gradients and quadrupole couplings", "method": {"name": "r²SCAN+rVV10", "program": "dft", "known_error": "In our tests on 74 crystals, 83 quadrupole couplings of various elements lay typically 10% from the measured ones, and within 25% four times in five, though small ones can be far off."}, "notes": ["The gradients are for atoms at rest. Vzz is the tensor's principal value of largest size. A coupling is the size of eQVzz/h, for the isotope's tabulated quadrupole moment Q (Stone, IAEA, INDC(NDS)-0833, 2021). A site's number counts its element's sites in the structure's order.", "Our tests had no ²H. Where water or a CH₃, NH₃ or NH₄ group turns, a measured coupling is an average, and can be far smaller.", "The remaining notes are on the crystal's structure and ground state.", "In a crystal of molecules, the gap in r²SCAN+rVV10 was typically 35 to 45% narrower than by G₀W₀ in our tests."], "caution": "Some of these results are doubtful; see the notes after them.", "values": {"sites": {"C1": {"Vzz_1e21_V_per_m2": 4.07, "asymmetry": 0.1}, "C2": {"Vzz_1e21_V_per_m2": -3.21, "asymmetry": 0.72}, "C3": {"Vzz_1e21_V_per_m2": 4.19, "asymmetry": 0.05}, "C4": {"Vzz_1e21_V_per_m2": 4.23, "asymmetry": 0.11}, "C5": {"Vzz_1e21_V_per_m2": -0.91, "asymmetry": 0.81}, "C6": {"Vzz_1e21_V_per_m2": 4.32, "asymmetry": 0.14}, "C7": {"Vzz_1e21_V_per_m2": 4.43, "asymmetry": 0.23}, "C8": {"Vzz_1e21_V_per_m2": 1.05, "asymmetry": 0.8}, "C9": {"Vzz_1e21_V_per_m2": -4.07, "asymmetry": 0.66}, "C10": {"Vzz_1e21_V_per_m2": -3.96, "asymmetry": 0.87}, "C11": {"Vzz_1e21_V_per_m2": -3.4, "asymmetry": 0.73}, "C12": {"Vzz_1e21_V_per_m2": 2.98, "asymmetry": 0.57}, "C13": {"Vzz_1e21_V_per_m2": 2.91, "asymmetry": 0.62}, "H1": {"Vzz_1e21_V_per_m2": 2.76, "asymmetry": 0.08, "isotope": "2H", "quadrupole_coupling_size_MHz": 0.191, "highest_NQR_line_MHz": 0.147}, "H2": {"Vzz_1e21_V_per_m2": 2.4, "asymmetry": 0.04, "isotope": "2H", "quadrupole_coupling_size_MHz": 0.166, "highest_NQR_line_MHz": 0.126}, "H3": {"Vzz_1e21_V_per_m2": 2.66, "asymmetry": 0.08, "isotope": "2H", "quadrupole_coupling_size_MHz": 0.184, "highest_NQR_line_MHz": 0.142}, "H4": {"Vzz_1e21_V_per_m2": 2.69, "asymmetry": 0.09, "isotope": "2H", "quadrupole_coupling_size_MHz": 0.186, "highest_NQR_line_MHz": 0.144}, "H5": {"Vzz_1e21_V_per_m2": 2.78, "asymmetry": 0.08, "isotope": "2H", "quadrupole_coupling_size_MHz": 0.192, "highest_NQR_line_MHz": 0.148}, "H6": {"Vzz_1e21_V_per_m2": 2.71, "asymmetry": 0.08, "isotope": "2H", "quadrupole_coupling_size_MHz": 0.187, "highest_NQR_line_MHz": 0.144}, "H7": {"Vzz_1e21_V_per_m2": 2.66, "asymmetry": 0.05, "isotope": "2H", "quadrupole_coupling_size_MHz": 0.184, "highest_NQR_line_MHz": 0.14}, "H8": {"Vzz_1e21_V_per_m2": 2.75, "asymmetry": 0.07, "isotope": "2H", "quadrupole_coupling_size_MHz": 0.19, "highest_NQR_line_MHz": 0.146}, "H9": {"Vzz_1e21_V_per_m2": 2.69, "asymmetry": 0.09, "isotope": "2H", "quadrupole_coupling_size_MHz": 0.186, "highest_NQR_line_MHz": 0.143}, "H10": {"Vzz_1e21_V_per_m2": 2.66, "asymmetry": 0.08, "isotope": "2H", "quadrupole_coupling_size_MHz": 0.184, "highest_NQR_line_MHz": 0.142}, "H11": {"Vzz_1e21_V_per_m2": 2.8, "asymmetry": 0.09, "isotope": "2H", "quadrupole_coupling_size_MHz": 0.194, "highest_NQR_line_MHz": 0.15}, "H12": {"Vzz_1e21_V_per_m2": 2.75, "asymmetry": 0.08, "isotope": "2H", "quadrupole_coupling_size_MHz": 0.19, "highest_NQR_line_MHz": 0.147}, "H13": {"Vzz_1e21_V_per_m2": 2.71, "asymmetry": 0.08, "isotope": "2H", "quadrupole_coupling_size_MHz": 0.187, "highest_NQR_line_MHz": 0.144}, "H14": {"Vzz_1e21_V_per_m2": 2.67, "asymmetry": 0.05, "isotope": "2H", "quadrupole_coupling_size_MHz": 0.184, "highest_NQR_line_MHz": 0.14}, "H15": {"Vzz_1e21_V_per_m2": 2.67, "asymmetry": 0.08, "isotope": "2H", "quadrupole_coupling_size_MHz": 0.184, "highest_NQR_line_MHz": 0.142}, "H16": {"Vzz_1e21_V_per_m2": 2.76, "asymmetry": 0.02, "isotope": "2H", "quadrupole_coupling_size_MHz": 0.191, "highest_NQR_line_MHz": 0.144}, "H17": {"Vzz_1e21_V_per_m2": 2.74, "asymmetry": 0.03, "isotope": "2H", "quadrupole_coupling_size_MHz": 0.189, "highest_NQR_line_MHz": 0.144}, "H18": {"Vzz_1e21_V_per_m2": 2.46, "asymmetry": 0.03, "isotope": "2H", "quadrupole_coupling_size_MHz": 0.17, "highest_NQR_line_MHz": 0.129}, "H19": {"Vzz_1e21_V_per_m2": 2.74, "asymmetry": 0.05, "isotope": "2H", "quadrupole_coupling_size_MHz": 0.189, "highest_NQR_line_MHz": 0.144}, "H20": {"Vzz_1e21_V_per_m2": 2.74, "asymmetry": 0.03, "isotope": "2H", "quadrupole_coupling_size_MHz": 0.19, "highest_NQR_line_MHz": 0.144}, "O1": {"Vzz_1e21_V_per_m2": -17.9, "asymmetry": 0.99, "isotope": "17O", "quadrupole_coupling_size_MHz": 11.1, "highest_NQR_line_MHz": 2.93}, "O2": {"Vzz_1e21_V_per_m2": -18.5, "asymmetry": 0.9, "Vzz_axis": "at 90° to its shortest bond (to C)", "isotope": "17O", "quadrupole_coupling_size_MHz": 11.5, "highest_NQR_line_MHz": 3.08}, "O3": {"Vzz_1e21_V_per_m2": 17.7, "asymmetry": 1.0, "isotope": "17O", "quadrupole_coupling_size_MHz": 10.9, "highest_NQR_line_MHz": 2.89}, "O4": {"Vzz_1e21_V_per_m2": 14.8, "asymmetry": 0.5, "Vzz_axis": "at 37° to its shortest bond (to C)", "isotope": "17O", "quadrupole_coupling_size_MHz": 9.15, "highest_NQR_line_MHz": 2.63}, "O5": {"Vzz_1e21_V_per_m2": 17.2, "asymmetry": 0.94, "Vzz_axis": "at 33° to its shortest bond (to C)", "isotope": "17O", "quadrupole_coupling_size_MHz": 10.6, "highest_NQR_line_MHz": 2.84}, "O6": {"Vzz_1e21_V_per_m2": -14.3, "asymmetry": 0.05, "Vzz_axis": "at 89° to its shortest bond (to C)", "isotope": "17O", "quadrupole_coupling_size_MHz": 8.84, "highest_NQR_line_MHz": 2.65}, "O7": {"Vzz_1e21_V_per_m2": 18.1, "asymmetry": 0.94, "Vzz_axis": "at 32° to its shortest bond (to C)", "isotope": "17O", "quadrupole_coupling_size_MHz": 11.2, "highest_NQR_line_MHz": 3.0}}}, "structure": {"cell": {"a": 7.497, "b": 9.901, "c": 9.104, "beta": 103.03}, "sites": [["C", "2a", 0.0378, 0, 0.2427], ["C", "2a", 0.0435, 0.6775, 0.6126], ["C", "2a", 0.1275, 0.5458, 0.207], ["C", "2a", 0.1935, 0.2927, 0.5524], ["C", "2a", 0.2455, 0.6948, 0.6873], ["C", "2a", 0.2591, 0.2159, -0.0023], ["C", "2a", 0.2726, 0.8065, 0.8074], ["C", "2a", 0.3545, 0.7454, 0.5761], ["C", "2a", 0.3588, 0.695, 0.1732], ["C", "2a", 0.3758, 0.8944, 0.6069], ["C", "2a", 0.4234, 0.7742, 0.9465], ["C", "2a", 0.421, 0.8388, 0.191], ["C", "2a", 0.4563, 0.8838, 0.0635], ["H", "2a", -0.0021, 0.5467, 0.2419], ["H", "2a", 0.0269, 0.6005, 0.5224], ["H", "2a", 0.0796, 0.9348, 0.3416], ["H", "2a", 0.1044, 0.4775, 0.8132], ["H", "2a", 0.1245, 0.9796, 0.1644], ["H", "2a", 0.1099, 0.495, 0.0978], ["H", "2a", 0.1469, 0.8291, 0.8438], ["H", "2a", 0.1558, 0.1873, 0.0586], ["H", "2a", 0.174, 0.2522, 0.6598], ["H", "2a", 0.2296, 0.4912, 0.2909], ["H", "2a", 0.2493, 0.3945, 0.5694], ["H", "2a", 0.2142, 0.307, 0.9322], ["H", "2a", 0.2881, 0.2278, 0.5099], ["H", "2a", 0.2871, 0.7287, 0.4581], ["H", "2a", 0.2786, 0.1349, 0.9209], ["H", "2a", 0.2986, 0.5993, 0.7386], ["H", "2a", 0.4309, 0.8939, 0.2955], ["H", "2a", 0.449, 0.6241, 0.2481], ["H", "2a", 0.4906, 0.7004, 0.5965], ["H", "2a", 0.504, 0.983, 0.0402], ["O", "2a", 0.0222, 0.3022, 0.4465], ["O", "2a", 0.0602, 0.1384, 0.2829], ["O", "2a", 0.181, 0.6834, 0.1966], ["O", "2a", 0.3238, 0.9262, 0.7356], ["O", "2a", 0.3636, 0.6613, 0.0209], ["O", "2a", 0.4313, 0.9802, 0.5342], ["O", "2a", 0.4228, 0.2396, 0.1092]], "relaxed_in": "r²SCAN+rVV10", "starting_structure": "a measured one from the Crystallography Open Database"}, "ground_state": {"method": "r²SCAN+rVV10", "program": "dft", "energy_above_hull_meV_per_atom": 240, "magnetic_order": "none"}, "notes_on_the_results": {"notes": ["By Löwdin's projections, O1's p orbital along the axis of Vzz holds 1.87 electrons, and the two across it 1.44 each on average; O2's p orbital along the axis of Vzz holds 1.88 electrons, and the two across it 1.43 each on average; O7's p orbital along the axis of Vzz holds 1.24 electrons, and the two across it 1.75 each on average. These counts move charge from anions to cations, so they compare only between sites with like neighbours, and to about 0.03 electron. In our tests such counts followed large changes of a gradient, but not always those of about 10%.", "Where the asymmetry is near 1, Vzz's sign and axis say little.", "The remaining notes are on the crystal's structure and ground state.", "Its volume ends 6% smaller than in the measured structure from which it began. The calculation leaves out thermal and zero-point expansion."]}, "run_times": {"this_property": ["r²SCAN+rVV10 single point with electric field gradients (80 atoms, 60 k-points): 36 s on 16 vCPUs (AMD EPYC).", "r²SCAN+rVV10 single point (80 atoms, 60 k-points): 48 s on 16 vCPUs (AMD EPYC).", "Together these used 22 vCPU-minutes."]}}